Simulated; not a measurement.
{"formula": "NiCoP4O12", "space_group": "C2/c", "property": "Bader charges", "method": {"name": "r²SCAN+U (U = 2.4 eV on Ni and 2.3 eV on Co), with Bader's analysis of the density", "program": "our DFT code", "known_error": "In our tests on over 100 crystals, our DFT code's and VASP's mean charges of an element differed by 0.01 e in the median, and by about 0.3 e at most, in perchlorates, where our DFT code's match a calculation with all the electrons."}, "notes": ["Sites are numbered by element in the order of the structure's list, and are given only where an element's atoms differ by 0.05 e or more.", "A Bader charge is not an oxidation state: in a salt it's usually smaller, and in an alloy it also counts how the atoms share the space.", "Our own script averages the atoms' charges, and gives any maximum of the density on a bond between two like atoms of a non-metal or metalloid to those atoms.", "The remaining notes are on the crystal's structure and ground state.", "In our tests on oxides, the gap in r²SCAN with a U missed measured ones by 0.5 eV on average, and was about as often too wide as too narrow.", "r²SCAN+U can choose the wrong magnetic order, or give one to a crystal that really has none."], "values": {"mean_charges_e": {"Ni": 1.46, "Co": 1.54, "P": 3.89, "O": -1.55}, "charges_of_unlike_sites_e": {"O1": -1.52, "O2": -1.52, "O3": -1.61, "O4": -1.6, "O5": -1.52, "O6": -1.52}, "mean_basin_volumes_Å3": {"Ni": 8.7, "Co": 9.3, "P": 2.8, "O": 15.1}}, "structure": {"cell": {"a": 11.72, "b": 8.29, "c": 9.875, "beta": 118.26}, "sites": [["Ni", "4c", 0.25, 0.25, 0], ["Co", "4e", 0, 0.5549, 0.25], ["P", "8f", 0.0092, 0.2365, 0.4761], ["P", "8f", 0.1962, 0.0074, 0.697], ["O", "8f", 0.0346, 0.3802, 0.4079], ["O", "8f", 0.0503, 0.2547, 0.9181], ["O", "8f", 0.0766, 0.1105, 0.1561], ["O", "8f", 0.1424, 0.1409, 0.5646], ["O", "8f", 0.2025, 0.4162, 0.8249], ["O", "8f", 0.2343, 0.0773, 0.8491]], "relaxed_in": "r²SCAN+U (U = 2.4 eV on Ni and 2.3 eV on Co)", "starting_structure": "a calculated one from the Alexandria database"}, "ground_state": {"method": "r²SCAN+U", "program": "our DFT code", "energy_above_hull_meV_per_atom": 0, "magnetic_order": "antiferromagnetic"}, "run_times": {"this_property": ["Our DFT code, r²SCAN+U single point with Bader charges (72 atoms, 60 k-points, spin-polarised): 6.0 min on 16 vCPUs (AMD EPYC)."]}}